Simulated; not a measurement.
{"formula": "PuS", "space_group": "R-3m", "property": "band gap", "method": {"name": "HSE06, without phonons or spin–orbit coupling", "program": "dft", "known_error": "In our tests HSE06 left no gap in two magnets that are measured to have one of about 1 eV or more."}, "notes": ["The calculation keeps the crystal's symmetry, so it could miss a gap that needs orbitals or charges to order, or atoms to pair.", "The remaining notes are on the crystal's structure and ground state.", "A partly filled 5f shell has several states in r²SCAN, and a calculation can end in one that is up to 0.1 eV per atom above the lowest, with another gap and another ranking of the magnetic orders. In our tests, r²SCAN's volumes for metals with moments on plutonium ran from 6% too small to 10% too large. An order of the 5f electrons can distort a crystal far more here than it really does: in our tests it strained a cubic one by 3.5%.", "The ground state's moments on plutonium are the spins alone, without the orbital moments that spin–orbit coupling brings. The real moments on plutonium, and their order, may be quite different, and in many such metals they vanish.", "DFT can miss strong correlation in the 5f bands of plutonium, so the real states at the Fermi level may be quite different.", "r²SCAN can give a metal moments that are too large, or that the real one lacks, and can choose the wrong order."], "caution": "Some of these results are doubtful; see the notes after them.", "structure": {"cell": {"a": 3.88, "c": 10.205}, "sites": [["Pu", "3a", 0, 0, 0], ["S", "3b", 0, 0, 0.5]], "relaxed_in": "r²SCAN", "starting_structure": "a measured one from the Crystallography Open Database"}, "values": {"band_gap_eV": 0.0}, "measured": ["Measured on PuS (Fm-3m): band gap 0.24 eV."], "ground_state": {"method": "r²SCAN", "program": "dft", "energy_above_hull_meV_per_atom": 0, "band_gap_eV": 0.0, "band_gap_with_spin_orbit_eV": 0.0, "magnetic_order": "antiferromagnetic"}, "notes_on_the_results": {"notes": ["HSE06's state is the lower of two that were found with the d or f orbitals filled differently, by 63 meV per atom.", "The remaining notes are on the crystal's structure and ground state.", "The crystal's relaxation began in space group Fm-3m with 2 atoms in the primitive cell, and didn't keep that symmetry.", "Spin–orbit coupling takes the ground state's density of states at the Fermi level from 0.45 to 0.00 per eV per atom."]}, "run_times": {"this_property": ["HSE06 single point with band energies, 4 runs (4 atoms, 196 k-points, bands at 6 k-points, spin-polarised): 2.4 to 6.7 min each on 16 vCPUs (AMD EPYC), summing to 19 min.", "PBEsol+U single point, 3 runs (4 atoms, 32 k-points, spin-polarised): 3 to 6 s each on 4 vCPUs (AMD EPYC), summing to 14 s.", "PBEsol+U search for the lowest filling of the orbitals (4 atoms, 32 k-points, spin-polarised, light settings): 31 s on 4 vCPUs (AMD EPYC).", "Together these used 5.1 vCPU-hours."]}}